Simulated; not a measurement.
{"formula": "TlLaGeSe4", "space_group": "Pbca", "property": "point defect", "of": {"defect": "La vacancy"}, "method": {"name": "r²SCAN+rVV10 supercell at one k-point, searched from several starting structures in PBEsol, corrected for its size, and set against HSE06's band edges", "program": "VASP 6.6.1, with our DFT code for the band edges and the permittivity, and pydefect 0.10.1 for the correction"}, "notes": ["Charges from +3 to −3 were calculated, in a supercell of 112 atoms whose images lie 13.6 Å apart. There, at one mean-value k-point, away from Γ, VASP relaxed 62 defect structures with PBEsol, and then, with r²SCAN+rVV10, the best at each charge that the defect held. A relaxation stops, often at its first step in the second functional, once it is predicted to gain under 4 meV more in the first or 8 meV in the second, and that gain is counted. One that runs out of steps may have up to 50 meV left. The size correction (after Kumagai and Oba) uses a static permittivity taken as 14.4 to 19.1 by axis. In our DFT code's perturbation theory with r²SCAN a polar vibration is too near zero in frequency to fix the permittivity, and that vibration is taken as real and very soft.", "Only the nearest neighbours are listed, so longer bonds may be left out.", "The remaining notes are on the crystal's structure and ground state.", "The gap in r²SCAN+rVV10 is typically 20 to 30% too narrow, by our tests.", "With spin–orbit coupling a gap in r²SCAN+rVV10 is usually too narrow, so it needn't be nearer the real one than the gap without."], "caution": "Some of these results are doubtful; see the notes after them.", "values": {"host_band_gap_eV": 1.99, "stable_charges": [1, -1, -3], "further_charges_may_be_stable": true, "transition_levels": [{"charges": "+1/-1", "above_valence_band_eV": 0.27, "below_conduction_band_eV": 1.72}, {"charges": "-1/-3", "above_valence_band_eV": 0.88, "below_conduction_band_eV": 1.11}], "formation_energy_with_fermi_level_at_valence_band_top_eV": {"+1": 1.79, "-1": 2.33, "-3": 4.09}, "formation_energy_with_fermi_level_in_mid_gap_eV": 1.11, "growth_for_these_energies": {"favours_the_defect": "most", "chemical_potentials_from_elements_at_0_K_eV": {"La": -6.08}, "in_equilibrium_with": ["solid Tl₂Ge₂Se₅ from the Materials Project", "solid LaSe₂ from the Materials Project"]}, "opposite_growth": {"chemical_potentials_from_elements_at_0_K_eV": {"La": -4.94}, "in_equilibrium_with": ["elemental Ge", "solid Tl₃GeSe₃ (structure by analogy)", "solid TlLa₅Se₈ from the Materials Project"], "adds_to_formation_energy_eV": 1.15}}, "structure": {"cell": {"a": 7.132, "b": 19.116, "c": 11.54}, "sites": [["Tl", "8c", 0.1695, 0.1969, 0.2476], ["La", "8c", 0.2277, 0.0664, 0.8935], ["Ge", "8c", 0.2158, 0.1134, 0.5564], ["Se", "8c", 0.0331, 0.685, 0.0015], ["Se", "8c", 0.0726, 0.5844, 0.4069], ["Se", "8c", 0.0932, 0.6605, 0.7031], ["Se", "8c", 0.1232, 0.0047, 0.6411]], "relaxed_in": "r²SCAN+rVV10", "starting_structure": "a measured one from the Crystallography Open Database"}, "ground_state": {"method": "r²SCAN+rVV10", "program": "our DFT code", "energy_above_hull_meV_per_atom": 0, "magnetic_order": "none"}, "notes_on_the_results": {"notes": ["Aligned by the mean electrostatic potential, HSE06's valence-band top lies 0.20 eV below r²SCAN+rVV10's, and its conduction-band bottom 0.18 eV above r²SCAN+rVV10's, whose gap is 1.61 eV with the supercell's settings. These values leave out spin–orbit coupling, which narrows the ground state's gap by 0.13 eV. Unless it is said below, a deep level stays put while those edges move, so its depth changes by that edge's shift.", "The level (+1/−1) is where those two charges cross, but the charge 0 may be stable between them, since its hole might trap itself in so polar a crystal, and no distortion that would trap it was calculated. The charge of +1 may not be stable at all, since the state at a charge of 0 may lie lower. The level (−1/−3) takes more than one electron at once (negative U), and there the charge −2 lies 0.12 eV higher with its hole self-trapped (and its self-interaction taken out).", "At a charge of −3, one Tl atom nearby moves 1.0 Å towards the site, and then has 5 Se at 3.05 to 3.68 Å and 1 Tl at 3.56 Å. At a charge of −1, one Se atom nearby moves 1.8 Å, and then has 1 Se at 2.40 Å and 1 Ge at 2.45 Å, while 2 other Se atoms move 0.9 Å. At a charge of +1, one Se atom nearby moves 2.6 Å, into the empty site, and then has 2 Se at 2.35 to 2.39 Å.", "The following capture's numbers are only for information, and aren't settled, since one of its two states is never stable. At a charge of −2 the defect can capture an electron from the conduction-band bottom, which frees 1.22 eV. The atoms then move, by 7.9 amu^½ Å in mass-weighted distance, and give 0.65 eV to phonons, so the emission peaks at 0.57 eV. Of that relaxation, 0.10 eV is the correction for the cell's size, mostly for the ions' polarisation beyond it. The motion and its forces are only those within the cell. By the forces that set off that motion, the phonons' mean energy is 17 meV, and so the Huang–Rhys factor is 39. That makes the band 0.25 eV wide at half its height in the cold, and 0.44 eV at 300 K. The two states' parabolas cross 0.13 eV up, which is the classical barrier to capture without light. Any error in HSE06's gap passes into these energies. This capture is at the level (−2/−3), 0.77 eV above the valence-band top and 1.22 eV below the conduction-band bottom. That isn't among the levels above, since the state at a charge of −2 misses being stable by 0.12 eV where it comes nearest. In that state the hole traps itself. It is shared by two Se, which close from 3.71 to 3.15 Å and hold 39% and 35% of its orbital.", "At a charge of +1 and 0 at least one starting structure didn't settle, or rearranged the whole cell, and is left out. At a charge of −1 or above, the vacancy's holes can bond the anions around it in many ways. So further starting structures brought those anions together, or moved one towards the empty site. The most promising new structures, if any, were also relaxed in r²SCAN+rVV10, and count where it finds them clearly lower. A still lower one isn't ruled out.", "These further numbers aren't settled. A state at a charge of 0 isn't counted, since this method can't put a further, loosely held hole on the same footing as the trapped first one. If it is counted, then by r²SCAN+rVV10's own states, at +1, 0, −1, −2 and −3, without the trapped one, (0/−1) lies 0.38 eV inside the valence band. A carrier in a wide orbital is counted from its band edge there, and moves with it from r²SCAN to HSE06. The energy of so spread a hole depends on the cell. At its one k-point, the perfect crystal's highest filled level lies 0.17 eV below the valence-band top.", "With the Fermi level at the valence-band top, the formation energy is 3.33 eV at a charge of −2. By these runs that charge is never stable.", "With the Fermi level less than 0.63 eV below the conduction-band bottom its energy is below zero, so it would form until it had pushed the Fermi level back.", "The remaining notes are on the crystal's structure and ground state.", "The ground state's band edges weren't searched for again with spin–orbit coupling, so its gap with that may be too wide."], "on_the_method": {"known_error": "This sort of defect wasn't checked systematically, but donors' levels deeper than 0.1 eV were 0.4 eV from measured ones on average, and anion vacancies' 0.6 eV; formation energies were 0.5 eV off for Schottky and Frenkel pairs, nearly all in halides, and a like calculation of neutral oxygen vacancies was 0.8 eV off."}}, "run_times": {"this_property": ["Our DFT code, r²SCAN single point (56 atoms, 6 k-points): 1.7 min on 4 vCPUs (Intel Xeon).", "Our DFT code, r²SCAN single point (56 atoms, 30 k-points): 59 s on 16 vCPUs (Intel Xeon).", "Our DFT code, r²SCAN single point with band energies, 5 runs (56 atoms): from 33 s (6 k-points, bands at 23 k-points) to 1.8 min (6 k-points, bands at 42 k-points) on 16 vCPUs, summing to 4.8 min.", "Our DFT code, HSE06 single point with band energies (56 atoms, 4 k-points, bands at 3 k-points): 17 min on 32 vCPUs (Intel Xeon).", "Our DFT code, r²SCAN DFPT Γ-point phonons, permittivity and Born charges with their ground state (56 atoms, 12 k-points, further k-points of its own for the field's response): 16 min on 16 vCPUs (Intel Xeon).", "pydefect, finite-size charge corrections, 76 runs: 2 to 7 s each on 4 vCPUs, summing to 3.6 min.", "Its runs, timed or not, include those on the perfect crystal, and any on an element, but not those behind its hull of competing phases."]}}